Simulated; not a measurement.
{"formula": "Li4CePu3S8", "space_group": "R-3m", "property": "band gap", "method": {"name": "HSE06, without phonons or spin–orbit coupling", "program": "dft", "known_error": "We have no test on such magnets, and in our tests on four magnetic dioxides of actinides HSE06 missed the measured gap by 0.3 eV on average."}, "notes": ["Spin–orbit coupling, which is left out, splits a partly filled f shell, and may change this gap markedly.", "The remaining notes are on the crystal's structure and ground state.", "r²SCAN leaves the 4f electron of trivalent Ce at the Fermi level, which can make an insulator a metal. A partly filled 4f shell has several states in r²SCAN, and a calculation can end in one that is up to 0.1 eV per atom above the lowest.", "A partly filled 5f shell has several states in r²SCAN, and a calculation can end in one that is up to 0.1 eV per atom above the lowest, with another gap and another ranking of the magnetic orders.", "r²SCAN puts the filled 5f levels of plutonium too high and the empty ones too low, so the real gap may be much wider than r²SCAN's.", "r²SCAN can choose the wrong magnetic order, or give one to a crystal that really has none."], "caution": "Some of these results are doubtful; see the notes after them.", "values": {"band_gap_eV": 2.32, "gap_type": null, "least_direct_gap_eV": null, "band_gap_with_spin_orbit_eV": null}, "structure": {"cell": {"a": 8.08, "c": 18.485}, "sites": [["Li", "3a", 0, 0, 0], ["Li", "9e", 0.5, 0, 0], ["Ce", "3b", 0, 0, 0.5], ["Pu", "9d", 0.5, 0, 0.5], ["S", "6c", 0, 0, 0.2498], ["S", "18h", 0.1652, 0.8348, 0.082]], "relaxed_in": "r²SCAN", "starting_structure": "a calculated one from the Alexandria database"}, "ground_state": {"method": "r²SCAN", "program": "dft", "energy_above_hull_meV_per_atom": 16, "band_gap_eV": 0.35, "band_gap_with_spin_orbit_eV": 0.39, "magnetic_order": "antiferromagnetic"}, "notes_on_the_results": {"notes": ["Whether the gap is direct is left open, since the calculated cell, of 32 atoms, is nearly 8 copies of a smaller one, whose bands it folds together.", "HSE06's state is the lower of two that were found with the d or f orbitals filled differently, by 70 meV per atom.", "HSE06 with spin–orbit coupling isn't set up here for magnets. The change that the coupling makes in r²SCAN would leave a gap of 2.36 eV, but what it does to this partly filled shell there needn't hold in HSE06.", "The remaining notes are on the crystal's structure and ground state.", "The ground state's moments on plutonium are the spins alone, without the orbital moments that spin–orbit coupling brings. The real moments on plutonium, and their order, may be quite different, or they may vanish."]}, "run_times": {"this_property": ["HSE06 single point with band energies, 2 runs (32 atoms, 16 k-points, bands at 3 k-points, spin-polarised): 7.6 to 29 min each on 32 vCPUs (Intel Xeon).", "PBEsol+U single point, 6 runs (32 atoms, 4 k-points, spin-polarised): 32 s to 17 min each on 4 vCPUs (Intel Xeon), summing to 65 min.", "PBEsol+U search for the lowest filling of the orbitals (32 atoms, 4 k-points, spin-polarised, light settings): 3.8 min on 4 vCPUs (Intel Xeon).", "Together these used 24 vCPU-hours."]}}